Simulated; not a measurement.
{"series": "dissociative adsorption, as the site's atoms change (reaction: SiH₄(g) → SiH₃* + H*; crystal: Ge; face: (001)-2×1; cover of the other sites: none; site: the two atoms of one dimer)", "what_changes": "the site's atoms", "about": "These values are gathered from the members' own records, and the series may have further members that aren't given here. A pair of members is compared in the methods that have both. The methods disagree on it if two put it in opposite orders, each by more than any stated margin, and it's otherwise too close to tell if one is within that margin. Signs are counted likewise. A percentage is null where the mean size is within the margin. Agreement between methods doesn't show that they're right.", "quantities": [{"quantity": "the barrier from the lowest earlier minimum on the surface to the saddle, in eV", "methods_and_checks": ["Plane-wave PAW DFT on slabs in the DFT code, with no zero-point terms. A learned potential proposed the structures, r²SCAN+rVV10 converged them, and any other method is a single point on those. This sort of step missed our check against measurements. Against 3 measured activation energies of hydrides' and HCl's sticking on Si(001) and Ge(001), with zero-point terms added and the lowest of our mechanisms for each, r²SCAN+rVV10 was off by 0.33 eV on average (98% of their mean size), and too low in each. On the same structures the error was 0.26 eV (77%) in HSE06-D3(BJ), 0.21 eV (62%) in rev-vdW-DF2, 0.19 eV (57%) in RPBE. An apparent activation energy of sticking is only a rough measure of the saddle's energy from the gas. RPBE has no dispersion term, so can put a state that dispersion binds, as it does a large adsorbed molecule, far too high. The methods' agreement is therefore also counted without it."], "members": [{"member": "at the two atoms of one dimer (bare Ge and bare B)", "note": "Its own record lists a doubt. Its path starts with one bond already parted, for which no saddle was located.", "r²SCAN+rVV10": 0.03, "HSE06-D3(BJ)": 0.07, "rev-vdW-DF2": 0.04, "RPBE": 0.04}, {"member": "at the two atoms of one dimer (bare Ge and bare Ga)", "r²SCAN+rVV10": 0.71, "HSE06-D3(BJ)": 0.78, "rev-vdW-DF2": 0.8, "RPBE": 0.77}, {"member": "at the two atoms of one dimer (bare Ge and bare Ge)", "r²SCAN+rVV10": 0.57, "HSE06-D3(BJ)": 0.68, "rev-vdW-DF2": 0.68, "RPBE": 0.54}, {"member": "at the two atoms of one dimer (bare Ge and bare P)", "r²SCAN+rVV10": 0.52, "HSE06-D3(BJ)": 0.55, "rev-vdW-DF2": 0.53, "RPBE": 0.41}, {"member": "at the two atoms of one dimer (bare Ge and bare Si)", "note": "Its own record says why its value may be off, so it's left out here."}, {"member": "at the two atoms of one dimer (bare Ge and bare Sn)", "note": "Only a part of the step has a saddle."}], "agreement": {"margin": 0.03, "all methods but RPBE": {"on_each_member's_sign": {"agree": 3, "disagree": 0, "too_close_to_tell": 1}, "on_each_pair's_order": {"agree": 6, "disagree": 0}}, "all methods": {"on_each_member's_sign": {"agree": 3, "disagree": 0, "too_close_to_tell": 1}, "on_each_pair's_order": {"agree": 6, "disagree": 0}}, "HSE06-D3(BJ) against r²SCAN+rVV10": {"on_each_member's_sign": {"agree": 3, "disagree": 0, "too_close_to_tell": 1}, "on_each_pair's_order": {"agree": 6, "disagree": 0}, "mean_difference": 0.0625, "mean_absolute_difference_as_percent_of_the_mean_size": 13.7, "mean_absolute_difference_in_changes_between_members_as_percent_of_their_mean_size": 12.9}, "rev-vdW-DF2 against r²SCAN+rVV10": {"on_each_member's_sign": {"agree": 3, "disagree": 0, "too_close_to_tell": 1}, "on_each_pair's_order": {"agree": 6, "disagree": 0}, "mean_difference": 0.055, "mean_absolute_difference_as_percent_of_the_mean_size": 12.0, "mean_absolute_difference_in_changes_between_members_as_percent_of_their_mean_size": 18.2}, "RPBE against r²SCAN+rVV10": {"on_each_member's_sign": {"agree": 3, "disagree": 0, "too_close_to_tell": 1}, "on_each_pair's_order": {"agree": 6, "disagree": 0}, "mean_difference": -0.0175, "mean_absolute_difference_as_percent_of_the_mean_size": 11.5, "mean_absolute_difference_in_changes_between_members_as_percent_of_their_mean_size": 26.3}}}, {"quantity": "the largest rise on the whole way from the reactants to the products, any desorption included, in eV", "methods_and_checks": ["Plane-wave PAW DFT on slabs in the DFT code, with no zero-point terms. A learned potential proposed the structures, r²SCAN+rVV10 converged them, and any other method is a single point on those. This sort of step missed our check against measurements. Against 3 measured activation energies of hydrides' and HCl's sticking on Si(001) and Ge(001), with zero-point terms added and the lowest of our mechanisms for each, r²SCAN+rVV10 was off by 0.33 eV on average (98% of their mean size), and too low in each. On the same structures the error was 0.26 eV (77%) in HSE06-D3(BJ), 0.21 eV (62%) in rev-vdW-DF2, 0.19 eV (57%) in RPBE. An apparent activation energy of sticking is only a rough measure of the saddle's energy from the gas. RPBE has no dispersion term, so can put a state that dispersion binds, as it does a large adsorbed molecule, far too high. The methods' agreement is therefore also counted without it."], "members": [{"member": "at the two atoms of one dimer (bare Ge and bare B)", "note": "Its own record lists a doubt. Its path starts with one bond already parted, for which no saddle was located.", "r²SCAN+rVV10": 0.03, "HSE06-D3(BJ)": 0.07, "rev-vdW-DF2": 0.04, "RPBE": 0.04}, {"member": "at the two atoms of one dimer (bare Ge and bare Ga)", "r²SCAN+rVV10": 0.71, "HSE06-D3(BJ)": 0.78, "rev-vdW-DF2": 0.8, "RPBE": 0.89}, {"member": "at the two atoms of one dimer (bare Ge and bare Ge)", "r²SCAN+rVV10": 0.57, "HSE06-D3(BJ)": 0.68, "rev-vdW-DF2": 0.68, "RPBE": 0.75}, {"member": "at the two atoms of one dimer (bare Ge and bare P)", "r²SCAN+rVV10": 0.52, "HSE06-D3(BJ)": 0.55, "rev-vdW-DF2": 0.53, "RPBE": 0.54}, {"member": "at the two atoms of one dimer (bare Ge and bare Si)", "note": "Its own record says why its value may be off, so it's left out here."}, {"member": "at the two atoms of one dimer (bare Ge and bare Sn)", "note": "Only a part of the step has a saddle."}], "agreement": {"margin": 0.03, "all methods but RPBE": {"on_each_member's_sign": {"agree": 3, "disagree": 0, "too_close_to_tell": 1}, "on_each_pair's_order": {"agree": 6, "disagree": 0}}, "all methods": {"on_each_member's_sign": {"agree": 3, "disagree": 0, "too_close_to_tell": 1}, "on_each_pair's_order": {"agree": 6, "disagree": 0}}, "HSE06-D3(BJ) against r²SCAN+rVV10": {"on_each_member's_sign": {"agree": 3, "disagree": 0, "too_close_to_tell": 1}, "on_each_pair's_order": {"agree": 6, "disagree": 0}, "mean_difference": 0.0625, "mean_absolute_difference_as_percent_of_the_mean_size": 13.7, "mean_absolute_difference_in_changes_between_members_as_percent_of_their_mean_size": 12.9}, "rev-vdW-DF2 against r²SCAN+rVV10": {"on_each_member's_sign": {"agree": 3, "disagree": 0, "too_close_to_tell": 1}, "on_each_pair's_order": {"agree": 6, "disagree": 0}, "mean_difference": 0.055, "mean_absolute_difference_as_percent_of_the_mean_size": 12.0, "mean_absolute_difference_in_changes_between_members_as_percent_of_their_mean_size": 18.2}, "RPBE against r²SCAN+rVV10": {"on_each_member's_sign": {"agree": 3, "disagree": 0, "too_close_to_tell": 1}, "on_each_pair's_order": {"agree": 6, "disagree": 0}, "mean_difference": 0.0975, "mean_absolute_difference_as_percent_of_the_mean_size": 21.3, "mean_absolute_difference_in_changes_between_members_as_percent_of_their_mean_size": 32.1}}}, {"quantity": "the saddle's energy from the gas, in eV", "methods_and_checks": ["Plane-wave PAW DFT on slabs in the DFT code, with no zero-point terms. A learned potential proposed the structures, r²SCAN+rVV10 converged them, and any other method is a single point on those. This sort of step missed our check against measurements. Against 3 measured activation energies of hydrides' and HCl's sticking on Si(001) and Ge(001), with zero-point terms added and the lowest of our mechanisms for each, r²SCAN+rVV10 was off by 0.33 eV on average (98% of their mean size), and too low in each. On the same structures the error was 0.26 eV (77%) in HSE06-D3(BJ), 0.21 eV (62%) in rev-vdW-DF2, 0.19 eV (57%) in RPBE. An apparent activation energy of sticking is only a rough measure of the saddle's energy from the gas. RPBE has no dispersion term, so can put a state that dispersion binds, as it does a large adsorbed molecule, far too high. The methods' agreement is therefore also counted without it."], "members": [{"member": "at the two atoms of one dimer (bare Ge and bare B)", "note": "Its own record lists a doubt. Its path starts with one bond already parted, for which no saddle was located.", "r²SCAN+rVV10": -0.53, "HSE06-D3(BJ)": -0.67, "rev-vdW-DF2": -0.41, "RPBE": 0.0}, {"member": "at the two atoms of one dimer (bare Ge and bare Ga)", "r²SCAN+rVV10": 0.39, "HSE06-D3(BJ)": 0.35, "rev-vdW-DF2": 0.55, "RPBE": 0.89}, {"member": "at the two atoms of one dimer (bare Ge and bare Ge)", "r²SCAN+rVV10": 0.2, "HSE06-D3(BJ)": 0.2, "rev-vdW-DF2": 0.4, "RPBE": 0.75}, {"member": "at the two atoms of one dimer (bare Ge and bare P)", "note": "The program warned of one of its states in HSE06-D3(BJ).", "r²SCAN+rVV10": 0.11, "HSE06-D3(BJ)": 0.0, "rev-vdW-DF2": 0.22, "RPBE": 0.54}, {"member": "at the two atoms of one dimer (bare Ge and bare Si)", "note": "Its own record says why its value may be off, so it's left out here."}, {"member": "at the two atoms of one dimer (bare Ge and bare Sn)", "note": "Only a part of the step has a saddle."}], "agreement": {"margin": 0.03, "all methods but RPBE": {"on_each_member's_sign": {"agree": 3, "disagree": 0, "too_close_to_tell": 1}, "on_each_pair's_order": {"agree": 6, "disagree": 0}}, "all methods": {"on_each_member's_sign": {"agree": 2, "disagree": 0, "too_close_to_tell": 2}, "on_each_pair's_order": {"agree": 6, "disagree": 0}}, "HSE06-D3(BJ) against r²SCAN+rVV10": {"on_each_member's_sign": {"agree": 3, "disagree": 0, "too_close_to_tell": 1}, "on_each_pair's_order": {"agree": 6, "disagree": 0}, "mean_difference": -0.0725, "mean_absolute_difference_as_percent_of_the_mean_size": 23.6, "mean_absolute_difference_in_changes_between_members_as_percent_of_their_mean_size": 17.2}, "rev-vdW-DF2 against r²SCAN+rVV10": {"on_each_member's_sign": {"agree": 4, "disagree": 0}, "on_each_pair's_order": {"agree": 6, "disagree": 0}, "mean_difference": 0.148, "mean_absolute_difference_as_percent_of_the_mean_size": 48.0, "mean_absolute_difference_in_changes_between_members_as_percent_of_their_mean_size": 10.9}, "RPBE against r²SCAN+rVV10": {"on_each_member's_sign": {"agree": 3, "disagree": 0, "too_close_to_tell": 1}, "on_each_pair's_order": {"agree": 6, "disagree": 0}, "mean_difference": 0.503, "mean_absolute_difference_as_percent_of_the_mean_size": 163.4, "mean_absolute_difference_in_changes_between_members_as_percent_of_their_mean_size": 13.7}}}, {"quantity": "the reaction energy, in eV", "methods_and_checks": ["Plane-wave PAW DFT on slabs in the DFT code, with no zero-point terms. A learned potential proposed the structures, r²SCAN+rVV10 converged them, and any other method is a single point on those. This sort of step missed our check against measurements. Against 3 measured activation energies of hydrides' and HCl's sticking on Si(001) and Ge(001), with zero-point terms added and the lowest of our mechanisms for each, r²SCAN+rVV10 was off by 0.33 eV on average (98% of their mean size), and too low in each. On the same structures the error was 0.26 eV (77%) in HSE06-D3(BJ), 0.21 eV (62%) in rev-vdW-DF2, 0.19 eV (57%) in RPBE. An apparent activation energy of sticking is only a rough measure of the saddle's energy from the gas. RPBE has no dispersion term, so can put a state that dispersion binds, as it does a large adsorbed molecule, far too high. The methods' agreement is therefore also counted without it."], "members": [{"member": "at the two atoms of one dimer (bare Ge and bare B)", "note": "Its own record lists a doubt.", "r²SCAN+rVV10": -1.73, "HSE06-D3(BJ)": -1.89, "rev-vdW-DF2": -1.49, "RPBE": -1.15}, {"member": "at the two atoms of one dimer (bare Ge and bare Ga)", "r²SCAN+rVV10": -0.98, "HSE06-D3(BJ)": -1.06, "rev-vdW-DF2": -0.71, "RPBE": -0.36}, {"member": "at the two atoms of one dimer (bare Ge and bare Ge)", "r²SCAN+rVV10": -1.54, "HSE06-D3(BJ)": -1.6, "rev-vdW-DF2": -1.16, "RPBE": -0.83}, {"member": "at the two atoms of one dimer (bare Ge and bare P)", "note": "The program warned of one of its states in HSE06-D3(BJ).", "r²SCAN+rVV10": -1.32, "HSE06-D3(BJ)": -1.48, "rev-vdW-DF2": -1.1, "RPBE": -0.75}, {"member": "at the two atoms of one dimer (bare Ge and bare Si)", "note": "Its own record lists a doubt. Its reaction energy is for the product in which SiH₃ goes to the Ge atom and H to the Si atom, and its other values are for a path on which SiH₃ goes to the Si atom and H to the Ge atom.", "r²SCAN+rVV10": -1.88, "HSE06-D3(BJ)": -1.92, "rev-vdW-DF2": -1.52, "RPBE": -1.2}, {"member": "at the two atoms of one dimer (bare Ge and bare Sn)", "r²SCAN+rVV10": -1.21, "HSE06-D3(BJ)": -1.27, "rev-vdW-DF2": -0.84, "RPBE": -0.56}], "agreement": {"margin": 0.03, "all methods but RPBE": {"on_each_member's_sign": {"agree": 6, "disagree": 0}, "on_each_pair's_order": {"agree": 14, "disagree": 0, "too_close_to_tell": 1}}, "all methods": {"on_each_member's_sign": {"agree": 6, "disagree": 0}, "on_each_pair's_order": {"agree": 14, "disagree": 0, "too_close_to_tell": 1}}, "HSE06-D3(BJ) against r²SCAN+rVV10": {"on_each_member's_sign": {"agree": 6, "disagree": 0}, "on_each_pair's_order": {"agree": 14, "disagree": 0, "too_close_to_tell": 1}, "mean_difference": -0.0933, "mean_absolute_difference_as_percent_of_the_mean_size": 6.5, "mean_absolute_difference_in_changes_between_members_as_percent_of_their_mean_size": 14.6}, "rev-vdW-DF2 against r²SCAN+rVV10": {"on_each_member's_sign": {"agree": 6, "disagree": 0}, "on_each_pair's_order": {"agree": 14, "disagree": 0, "too_close_to_tell": 1}, "mean_difference": 0.307, "mean_absolute_difference_as_percent_of_the_mean_size": 21.2, "mean_absolute_difference_in_changes_between_members_as_percent_of_their_mean_size": 20.4}, "RPBE against r²SCAN+rVV10": {"on_each_member's_sign": {"agree": 6, "disagree": 0}, "on_each_pair's_order": {"agree": 15, "disagree": 0}, "mean_difference": 0.635, "mean_absolute_difference_as_percent_of_the_mean_size": 44.0, "mean_absolute_difference_in_changes_between_members_as_percent_of_their_mean_size": 16.4}}}, {"quantity": "the adsorption energy, in eV", "methods_and_checks": ["Plane-wave PAW DFT on slabs in the DFT code, with no zero-point terms. A learned potential proposed the structures, r²SCAN+rVV10 converged them, and any other method is a single point on those. This sort of step missed our check against measurements. Against 3 measured activation energies of hydrides' and HCl's sticking on Si(001) and Ge(001), with zero-point terms added and the lowest of our mechanisms for each, r²SCAN+rVV10 was off by 0.33 eV on average (98% of their mean size), and too low in each. On the same structures the error was 0.26 eV (77%) in HSE06-D3(BJ), 0.21 eV (62%) in rev-vdW-DF2, 0.19 eV (57%) in RPBE. An apparent activation energy of sticking is only a rough measure of the saddle's energy from the gas. RPBE has no dispersion term, so can put a state that dispersion binds, as it does a large adsorbed molecule, far too high. The methods' agreement is therefore also counted without it."], "members": [{"member": "at the two atoms of one dimer (bare Ge and bare Ga)", "r²SCAN+rVV10": -0.32, "HSE06-D3(BJ)": -0.43, "rev-vdW-DF2": -0.25, "RPBE": 0.12}, {"member": "at the two atoms of one dimer (bare Ge and bare Ge)", "r²SCAN+rVV10": -0.37, "HSE06-D3(BJ)": -0.48, "rev-vdW-DF2": -0.28, "RPBE": 0.21}, {"member": "at the two atoms of one dimer (bare Ge and bare P)", "note": "The program warned of one of its states in HSE06-D3(BJ).", "r²SCAN+rVV10": -0.4, "HSE06-D3(BJ)": -0.55, "rev-vdW-DF2": -0.3, "RPBE": 0.12}, {"member": "at the two atoms of one dimer (bare Ge and bare Si)", "note": "Its own record lists a doubt. Its reaction energy is for the product in which SiH₃ goes to the Ge atom and H to the Si atom, and its other values are for a path on which SiH₃ goes to the Si atom and H to the Ge atom.", "r²SCAN+rVV10": -0.41, "HSE06-D3(BJ)": -0.51, "rev-vdW-DF2": -0.3, "RPBE": 0.21}, {"member": "at the two atoms of one dimer (bare Ge and bare Sn)", "r²SCAN+rVV10": -0.34, "HSE06-D3(BJ)": -0.41, "rev-vdW-DF2": -0.26, "RPBE": 0.09}], "agreement": {"margin": 0.03, "all methods but RPBE": {"on_each_member's_sign": {"agree": 5, "disagree": 0}, "on_each_pair's_order": {"agree": 4, "disagree": 0, "too_close_to_tell": 6}}, "all methods": {"on_each_member's_sign": {"agree": 0, "disagree": 5}, "on_each_pair's_order": {"agree": 0, "disagree": 4, "too_close_to_tell": 6}}, "HSE06-D3(BJ) against r²SCAN+rVV10": {"on_each_member's_sign": {"agree": 5, "disagree": 0}, "on_each_pair's_order": {"agree": 5, "disagree": 0, "too_close_to_tell": 5}, "mean_difference": -0.108, "mean_absolute_difference_as_percent_of_the_mean_size": 29.3, "mean_absolute_difference_in_changes_between_members_as_percent_of_their_mean_size": 70.8}, "rev-vdW-DF2 against r²SCAN+rVV10": {"on_each_member's_sign": {"agree": 5, "disagree": 0}, "on_each_pair's_order": {"agree": 4, "disagree": 0, "too_close_to_tell": 6}, "mean_difference": 0.09, "mean_absolute_difference_as_percent_of_the_mean_size": 24.5, "mean_absolute_difference_in_changes_between_members_as_percent_of_their_mean_size": 41.7}, "RPBE against r²SCAN+rVV10": {"on_each_member's_sign": {"agree": 0, "disagree": 5}, "on_each_pair's_order": {"agree": 0, "disagree": 3, "too_close_to_tell": 7}, "mean_difference": 0.518, "mean_absolute_difference_as_percent_of_the_mean_size": 140.8, "mean_absolute_difference_in_changes_between_members_as_percent_of_their_mean_size": 216.7}}}]}